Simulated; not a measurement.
{"formula": "AuSn2P", "space_group": "R-3m", "property": "relaxed structure and formation energy", "method": {"name": "r²SCAN", "program": "dft", "known_error": "On compounds other than oxides and halides in our tests, it missed measured formation enthalpies by 0.06 eV per atom and volumes by 1.6% on average. Its competing phases and elements may have used one too. Put on one zero, their energies agreed within 0.13 meV per atom in nine of ten, but about one magnetic run in fifty ended in another state."}, "notes": ["A learned potential took the relaxation's first steps, and DFT finished it. No distortion of lower symmetry was looked for, except any that an order of spins or orbitals brings, so the crystal may be unstable against one.", "The values with spin–orbit coupling rest on a further run, with no atom moved. All the others leave it out.", "The hull is built from a list of measured and predicted phases of these elements, in the same method. Most of those were relaxed by a learned potential and then loosely by DFT, which in a few left the potential's cell as it was.", "In our tests the cohesive energies of 22 transition metals missed by 0.4 eV per atom on average, and a compound carries its elements' errors in proportion.", "The states at the Fermi level are averaged over about 0.1 eV.", "The formation energy is relative to fcc Au, grey Sn and black P (measured enthalpies usually start from red P or else from white P, which lies higher).", "Our list of phases has no other structure of this formula, so none was compared.", "r²SCAN puts grey tin, the reference for Sn, about 0.1 eV per atom too far below white tin, the metal (against the real difference in Mehl et al., arXiv:2010.07168). So a metal's formation energy can be about 0.1 eV too high for each Sn atom, as our fit to measured intermetallics also finds, with a wide scatter. That changes its energy above the hull only where elemental Sn is a competing phase."], "values": {"formation_energy_eV_per_atom": -0.063, "energy_above_hull_meV_per_atom": 35, "cohesive_energy_eV_per_atom": 3.39, "band_gap_eV": 0.0, "states_at_fermi_level_per_eV_per_atom": 0.3, "unenhanced_sommerfeld_coefficient_mJ_per_K2_per_mol_of_atoms": 0.7, "density_g_per_cm3": 8.72, "volume_Å3_per_atom": 22.15, "magnetic_order": "none", "formation_energy_with_spin_orbit_eV_per_atom": -0.056, "band_gap_with_spin_orbit_eV": 0.0, "states_at_fermi_level_with_spin_orbit_per_eV_per_atom": 0.31, "dimensions_of_bonding": 3, "is_polar": false, "nearest_neighbours_Å": {"Sn–P": 2.77, "Au–Sn": 2.86}, "neighbours": {"Au": "6 Sn at 2.86 Å [octahedron, angles 85 to 95°]", "Sn": "3 P at 2.77 Å and 3 Au at 2.86 Å", "P": "6 Sn at 2.77 Å [PSn₆ octahedron]"}, "shortest_distances_of_other_pairs_Å": {"Au–Au": 3.85, "Sn–Sn": 3.85}, "lowest_mixture_of_other_formulas": [{"formula": "Au2Sn3", "space_group": "Pnma", "share_of_atoms": 0.536, "formation_energy_eV_per_atom": -0.115, "structure_is_from": "our own calculations"}, {"formula": "SnP", "space_group": "P-3", "share_of_atoms": 0.333, "formation_energy_eV_per_atom": -0.053, "structure_is_from": "our own calculations"}, {"formula": "Au3SnP7", "space_group": "P2_1/m", "share_of_atoms": 0.131, "formation_energy_eV_per_atom": -0.14, "structure_is_from": "the Materials Project"}], "energy_above_that_mixture_meV_per_atom": 35}, "structure": {"cell": {"a": 3.847, "c": 20.741}, "sites": [["Au", "3a", 0, 0, 0], ["Sn", "6c", 0, 0, 0.2466], ["P", "3b", 0, 0, 0.5]], "relaxed_in": "r²SCAN", "before_relaxation": {"source": "a calculated one from the Alexandria database", "space_group": "R-3m", "cell": {"a": 3.847, "c": 21.205}, "sites": [["Au", "3a", 0, 0, 0], ["Sn", "6c", 0, 0, 0.2454], ["P", "3b", 0, 0, 0.5]]}}, "notes_on_the_results": {"notes": ["Through its 3 P, Sn shares edges with 3 Sn, and corners with 9 Sn (Sn–P–Sn 88 to 180°). That count leaves out Au.", "The relaxed crystal is itself among the listed phases, one from Alexandria.", "No moments survive from a start with parallel spins."]}, "run_times": {"relaxation_and_ground_state": ["The learned potential PET-MAD, first guess at the structure, which DFT may not use (4 atoms): 14 s on 4 vCPUs (AMD EPYC).", "r²SCAN single point, 3 runs (4 atoms): from 5 s (108 k-points, spin-polarised) to 8 s (392 k-points, spin-polarised, light settings) on 4 vCPUs (AMD EPYC), summing to 20 s.", "r²SCAN relaxation (4 atoms, 500 k-points, 5 steps): 10 s on 4 vCPUs (AMD EPYC).", "r²SCAN relaxation (4 atoms, 2,916 k-points, 5 steps): 12 s on 16 vCPUs (AMD EPYC).", "r²SCAN single point with band energies (4 atoms, 500 k-points, bands at 266 k-points): 11 s on 4 vCPUs (AMD EPYC).", "r²SCAN single point with density of states (4 atoms, 1,728 k-points): 14 s on 4 vCPUs (AMD EPYC).", "r²SCAN+SOC single point with density of states (4 atoms, 1,728 k-points): 17 s on 16 vCPUs (AMD EPYC).", "Together these used 12 vCPU-minutes."]}}